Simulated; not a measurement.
{"formula": "V2O5", "space_group": "Pmmn", "property": "electric field gradients and quadrupole couplings", "method": {"name": "r²SCAN+rVV10", "program": "dft", "known_error": "In our tests on 74 crystals, 83 quadrupole couplings of various elements lay typically 10% from the measured ones, and within 25% four times in five, though small ones can be far off."}, "notes": ["The gradients are for atoms at rest. Vzz is the tensor's principal value of largest size. A coupling is the size of eQVzz/h, for the isotope's tabulated quadrupole moment Q (Stone, IAEA, INDC(NDS)-0833, 2021). A site's number counts its element's sites in the structure's order.", "The remaining notes are on the crystal's structure and ground state.", "A real form can lie above another if it is made at high pressure or temperature. DFT can also misrank two forms, as r²SCAN puts rutile above anatase, and hcp Co above bcc.", "In our tests on thirteen oxides of pentavalent V, the gap in r²SCAN was from 13% narrower than the measured one to 30% wider, and more often wider."], "caution": "The crystal's structure or ground state is in some doubt; see the notes after the results.", "values": {"sites": {"V": {"Vzz_1e21_V_per_m2": 0.94, "asymmetry": 0.1, "Vzz_axis": "at 54° to its shortest bond (to O)", "isotope": "51V", "quadrupole_coupling_size_MHz": 1.18, "highest_NQR_line_MHz": 0.254}, "O1": {"Vzz_1e21_V_per_m2": -6.26, "asymmetry": 0.05, "isotope": "17O", "quadrupole_coupling_size_MHz": 3.87, "highest_NQR_line_MHz": 1.16}, "O2": {"Vzz_1e21_V_per_m2": -0.85, "asymmetry": 0.74, "isotope": "17O", "quadrupole_coupling_size_MHz": 0.528, "highest_NQR_line_MHz": 0.146}, "O3": {"Vzz_1e21_V_per_m2": -5.33, "asymmetry": 0.72, "isotope": "17O", "quadrupole_coupling_size_MHz": 3.3, "highest_NQR_line_MHz": 0.913}}}, "structure": {"origin_choice": 2, "cell": {"a": 3.535, "b": 11.563, "c": 4.222}, "sites": [["V", "4e", 0.25, 0.1018, 0.1119], ["O", "2a", 0.25, 0.25, 0.0065], ["O", "4e", 0.25, 0.1032, 0.4853], ["O", "4e", 0.25, 0.5687, 0.9962]], "relaxed_in": "r²SCAN+rVV10", "starting_structure": "a measured one from the Crystallography Open Database"}, "measured": ["The measured quadrupole coupling of its V atoms is 0.805 MHz, for ⁵¹V, by nuclear magnetic resonance, on a single crystal (quoted by Bräuniger, Molecules, 2024).", "The measured asymmetry of the field gradient of its V atoms is 0.04, by nuclear magnetic resonance, on a single crystal (quoted by Bräuniger, Molecules, 2024)."], "ground_state": {"method": "r²SCAN+rVV10", "program": "dft", "energy_above_hull_meV_per_atom": 13, "magnetic_order": "none"}, "notes_on_the_results": {"notes": ["By Löwdin's projections, V's d orbitals hold 3.20 electrons, and dxy + dx²−y² − (dxz + dyz)/2 − dz² is 0.00, with z along the axis of Vzz. These counts move charge from anions to cations, so they compare only between sites with like neighbours, and to about 0.03 electron. A positive imbalance makes Vzz more positive, but uneven p orbitals, which aren't counted, often outweigh it.", "The remaining notes are on the crystal's structure and ground state.", "The crystal's relaxation began in space group Pmn2_1 with 14 atoms in the primitive cell, and ended within 0.03 Å of the higher symmetry of space group Pmmn.", "The crystal lies 13 meV per atom above another structure of this formula, one from our own calculations in space group P4/n."]}, "run_times": {"this_property": ["r²SCAN+rVV10 single point with electric field gradients (14 atoms, 224 k-points): 20 s on 4 vCPUs (Intel Xeon).", "r²SCAN+rVV10 single point (14 atoms, 224 k-points): 20 s on 4 vCPUs (AMD EPYC).", "Together these used 2.7 vCPU-minutes."]}}